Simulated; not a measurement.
{"formula": "HfCuZn2", "space_group": "Cmcm", "property": "relaxed structure and formation energy", "method": {"name": "r²SCAN", "program": "dft", "known_error": "On alloys and other crystals with few anions or none in our tests, it missed measured formation enthalpies by 0.05 eV per atom and volumes by 1.5% on average. Its competing phases and elements may have used any of our builds. Put on one zero, their energies agreed within 0.13 meV per atom in nine of ten, but about one magnetic run in fifty ended in another state."}, "notes": ["A learned potential took the relaxation's first steps, and DFT finished it. No distortion of lower symmetry was looked for, except any that an order of spins or orbitals brings, so the crystal may be unstable against one.", "The values with spin–orbit coupling rest on a further run, with no atom moved. All the others leave it out.", "The hull is built from a list of measured and predicted phases of these elements, in the same method. Most of those were relaxed by a learned potential and then loosely by DFT, which in a few left the potential's cell as it was.", "In our tests the cohesive energies of 22 transition metals missed by 0.4 eV per atom on average, and a compound carries its elements' errors in proportion.", "The states at the Fermi level are averaged over about 0.1 eV.", "A label such as Zn1 counts that element's sites, in the structure's order.", "The formation energy is relative to hcp Hf, fcc Cu and hcp Zn.", "Our list of phases has no other structure of this formula, so none was compared."], "structure": {"cell": {"a": 3.071, "b": 18.999, "c": 4.197}, "sites": [["Hf", "4c", 0, 0.102, 0.25], ["Cu", "4c", 0, 0.3403, 0.25], ["Zn", "4c", 0, 0.4677, 0.25], ["Zn", "4c", 0, 0.7344, 0.25]], "relaxed_in": "r²SCAN", "before_relaxation": {"source": "a calculated one from the Alexandria database", "space_group": "Cmcm", "cell": {"a": 3.033, "b": 19.418, "c": 4.281}, "sites": [["Hf", "4c", 0, 0.1007, 0.25], ["Cu", "4c", 0, 0.3408, 0.25], ["Zn", "4c", 0, 0.4678, 0.25], ["Zn", "4c", 0, 0.7318, 0.25]]}}, "values": {"formation_energy_eV_per_atom": -0.195, "energy_above_hull_meV_per_atom": 51, "cohesive_energy_eV_per_atom": 3.5, "band_gap_eV": 0.0, "states_at_fermi_level_per_eV_per_atom": 0.56, "unenhanced_sommerfeld_coefficient_mJ_per_K2_per_mol_of_atoms": 1.31, "density_g_per_cm3": 10.11, "volume_Å3_per_atom": 15.31, "magnetic_order": "none", "formation_energy_with_spin_orbit_eV_per_atom": -0.195, "band_gap_with_spin_orbit_eV": 0.0, "states_at_fermi_level_with_spin_orbit_per_eV_per_atom": 0.56, "dimensions_of_bonding": 3, "is_polar": false, "nearest_neighbours_Å": {"Cu–Zn": 2.42, "Hf–Cu": 2.82}, "neighbours": {"Hf": "4 Cu at 2.82 Å, 8 Zn (4 at 2.92, 2 at 2.95 and 2 at 2.98 Å) and 2 Hf at 3.07 Å", "Cu": "5 Zn (1 at 2.42 and 4 at 2.53 Å), 4 Hf at 2.82 Å and 2 Cu at 3.07 Å", "Zn1": "1 Cu at 2.42 Å, 4 Zn (2 at 2.43 and 2 at 3.07 Å) and 6 Hf (4 at 2.92 and 2 at 2.98 Å)", "Zn2": "4 Cu at 2.53 Å, 6 Zn (4 at 2.67 and 2 at 3.07 Å) and 2 Hf at 2.95 Å [anticuboctahedron]"}, "lowest_mixture_of_other_formulas": [{"formula": "Hf6Cu7Zn16", "space_group": "Fm-3m", "share_of_atoms": 0.659, "formation_energy_eV_per_atom": -0.238, "structure_is_from": "the Materials Project"}, {"formula": "HfCuZn", "space_group": "P-62m", "share_of_atoms": 0.273, "formation_energy_eV_per_atom": -0.256, "structure_is_from": "Alexandria"}, {"formula": "HfZn2", "space_group": "Fd-3m", "share_of_atoms": 0.068, "formation_energy_eV_per_atom": -0.288, "structure_is_from": "the Materials Project"}], "energy_above_that_mixture_meV_per_atom": 51}, "notes_on_the_results": {"notes": ["No lower state came from starting with parallel or opposed spins. The first, coarse run had moments, which died in the relaxation."]}, "run_times": {"relaxation_and_ground_state": ["The learned potential PET-MAD, first guess at the structure, which DFT may not use (8 atoms): 13 s on 4 vCPUs (AMD EPYC).", "r²SCAN single point, 8 runs (8 atoms): from 13 s (336 k-points, light settings) to 86 s (336 k-points, spin-polarised, light settings) on 4 vCPUs (Intel Xeon), summing to 4.6 min.", "r²SCAN single point, 4 runs (16 atoms, spin-polarised, light settings): from 20 s (168 k-points) to 47 s (192 k-points) on 16 vCPUs, summing to 2.0 min.", "r²SCAN relaxation, 3 runs (8 atoms): from 11 s to 32 s (both of those: 384 k-points, spin-polarised, 5 steps) on 16 vCPUs, summing to 59 s.", "r²SCAN single point with band energies (8 atoms, 450 k-points, bands at 346 k-points): 17 s on 16 vCPUs (Intel Xeon).", "r²SCAN single point with density of states (8 atoms, 200 k-points, 1,600-point k-mesh for the density of states): 23 s on 16 vCPUs (Intel Xeon).", "r²SCAN+SOC single point with density of states (8 atoms, 200 k-points, 1,600-point k-mesh for the density of states): 64 s on 16 vCPUs (Intel Xeon).", "Together these used 95 vCPU-minutes."]}}